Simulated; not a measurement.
{"formula": "DyPd2Sn", "space_group": "Fm-3m", "property": "optical response and colour of a metal", "method": {"name": "r²SCAN", "program": "our DFT code", "known_error": "In our tests on 21 metals, its reflectance near 633 nm missed the measured one by 4 percentage points in the median, but by 19 to 28 in copper, TiN and AuAl₂, and in an earlier test by 38 in VN."}, "notes": ["The spectrum is that of independent particles, without local fields or spin–orbit coupling. The free electrons' damping isn't calculated, but taken as 0.1 eV. The transitions between bands are smeared by 0.1 eV, and their lifetimes, which would smooth peaks and dips, are left out.", "A reflectance is a flat surface's at normal incidence, and the colour is that of its mirror reflection in daylight. They and ε are means over polarisations. The film is free-standing and has that mean ε, and the sunlight is AM1.5G. The sphere is far smaller than the wavelength, and a value for a range is a mean over photon energy. The dip is the lowest clear local minimum from 390 to 750 nm, and its place is only rough.", "The 4f electrons of Dy are held in the core, so every transition from or to them is missing.", "The lowest plasmon is taken as the first energy at which ε₁ rises through zero with an ε₂ under 2, or under 5 if that zero is sharp. The strongest peak of energy loss can lie far higher. Over 8 eV ε₁ often grazes zero, so the plasmon can be many eV wide, and another zero could have counted. Its energy hasn't been tested against measurement.", "The remaining notes are on the crystal's structure and ground state.", "A real form can lie above another if it is made at high pressure or temperature. DFT can also misrank two forms, as r²SCAN puts rutile above anatase, and hcp Co above bcc.", "Dy is calculated as trivalent, with its 4f electrons held in the core, so their moment and levels are left out. Its PAW file is pslibrary's, regenerated with an added f projector that was set by agreement with VASP.", "The ground state's values with spin–orbit coupling are our DFT code's without it, plus the changes that VASP finds in r²SCAN, since our DFT code can't add it with our PAW files that hold 4f electrons in the core."], "caution": "The crystal's structure or ground state is in some doubt; see the notes after the results.", "structure": {"cell": {"a": 6.735}, "sites": [["Dy", "4a", 0, 0, 0], ["Pd", "8c", 0.25, 0.25, 0.25], ["Sn", "4b", 0.5, 0.5, 0.5]], "relaxed_in": "r²SCAN", "starting_structure": "a measured one from the Crystallography Open Database"}, "values": {"unscreened_plasma_energy_of_free_electrons_eV": 4.52, "lowest_plasmon_eV": 12.96, "interband_onset_eV": null, "reflectance_percent": {"450 nm": 24, "550 nm": 54, "633 nm": 56, "650 nm": 58}, "permittivity_at_633_nm": {"ε1": -5.3, "ε2": 13}, "dip_in_reflectance": {"wavelength_nm": 440, "reflectance_percent": 23}, "interband_ε2": {"0.5 eV": 43, "0.75 eV": 37, "1 eV": 22, "1.25 eV": 31, "1.5 eV": 24, "2 eV": 12, "3 eV": 7.7, "5 eV": 11}, "plasmonic_quality_−ε1/ε2_at_633_nm": 0.42, "colour_CIELAB": {"L*": 77, "a*": -6, "b*": 29, "C*": 30}, "sunlight_absorbed_by_an_opaque_piece_percent": 43, "daylight_through_a_10_nm_film_percent": 40, "absorption_of_a_small_sphere_in_water_um2_per_um3": {"400 to 700 nm": 24, "700 to 1350 nm": 5.9}, "mean_interband_ε2_from_800_to_2500_nm": 30}, "ground_state": {"method": "r²SCAN", "program": "our DFT code", "energy_above_hull_meV_per_atom": 15, "magnetic_order_without_4f_moments": "none"}, "notes_on_the_results": {"notes": ["The mean ε₁ first rises through zero at 1.12 eV, but with an ε₂ of 23 that is too damped to count as a plasmon. The lowest zero that is sharp, or has little loss, is the plasmon at 12.96 eV.", "Up to 8 eV, the mean ε₂ of the transitions between bands has local peaks of 31 at 1.3 eV, 12 at 4.5 eV and 9.4 at 6.6 eV. It is already over 1 at 0.3 eV, the lowest energy that is looked at, so no onset is given. A clear window, in which it stays under 1 just above the plasmon, is looked for only where the plasmon lies under 5 eV.", "Between 0.5 and 5 eV, a small sphere of it in water absorbs with its most prominent peak at 2.52 eV, where its cross-section for each volume is 42 μm² per μm³ and ε is −1.5 + 5.8i. The sphere's plasmon needs ε₁ near −3.5 and a small ε₂.", "The remaining notes are on the crystal's structure and ground state.", "The crystal lies 15 meV per atom above another structure of this formula, one from OQMD in space group P6_3/mmc."]}, "run_times": {"this_property": ["Our DFT code, r²SCAN single point with independent-particle optics (4 atoms, 9×9×9 k-mesh, 38 empty bands): 74 s on 4 vCPUs (AMD EPYC)."]}}